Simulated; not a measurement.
{"formula": "La4PdIn3", "space_group": "P4/mmm", "property": "Bader charges", "method": {"name": "r²SCAN, with Bader's analysis of the density", "program": "our DFT code", "known_error": "In our tests on over 100 crystals, our DFT code's and VASP's mean charges of an element differed by 0.01 e in the median, and by about 0.3 e at most, in perchlorates, where our DFT code's match a calculation with all the electrons."}, "notes": ["Sites are numbered by element in the order of the structure's list, and are given only where an element's atoms differ by 0.05 e or more.", "A Bader charge is not an oxidation state: in a salt it's usually smaller, and in an alloy it also counts how the atoms share the space.", "Our own script averages the atoms' charges, and gives any maximum of the density on a bond between two like atoms of a non-metal or metalloid to those atoms.", "Electrons between the atoms, as in an electride, count as an atom's unless the density has a maximum there."], "values": {"mean_charges_e": {"La": 1.22, "Pd": -1.47, "In": -1.14}, "charges_of_unlike_sites_e": {"La1": 1.29, "La2": 1.16}, "mean_basin_volumes_Å3": {"La": 25.2, "Pd": 27.7, "In": 35.1}}, "structure": {"cell": {"a": 3.699, "c": 17.102}, "sites": [["La", "2g", 0, 0, 0.1044], ["La", "2g", 0, 0, 0.3682], ["Pd", "1c", 0.5, 0.5, 0], ["In", "1d", 0.5, 0.5, 0.5], ["In", "2h", 0.5, 0.5, 0.2373]], "relaxed_in": "r²SCAN", "starting_structure": "a calculated one from the Alexandria database"}, "ground_state": {"method": "r²SCAN", "program": "our DFT code", "energy_above_hull_meV_per_atom": 54, "magnetic_order": "none"}, "run_times": {"this_property": ["Our DFT code, r²SCAN single point with Bader charges (8 atoms, 507 k-points): 24 s on 4 vCPUs (AMD EPYC)."]}}